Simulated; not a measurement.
{"formula": "NiAl2O4", "space_group": "Cm", "property": "refractive index and optical absorption", "method": {"name": "r²SCAN+U by independent particles, moved to HSE06's gap, without excitons, local fields, phonons or spin–orbit coupling", "program": "dft", "known_error": "We have no test on magnets, and in our tests on 54 other crystals with direct gaps over 1.2 eV, it missed the refractive index measured below the gap by 3% on average."}, "notes": ["In a magnet one shift for all transitions is crude, and those within an ion's own shell, which colour many such crystals, are missing.", "The onsets share the error of HSE06's gap. In our tests on 44 magnetic insulators of 3d metals, HSE06 missed the measured gap, mostly an edge of absorption, by 0.7 eV on average, and was usually too wide.", "The remaining notes are on the crystal's structure and ground state.", "In our tests on oxides of divalent Mn or Ni, the gap in r²SCAN with a U was mostly too narrow, by up to 1.8 eV.", "r²SCAN+U can choose the wrong magnetic order, or give one to a crystal that really has none."], "caution": "The crystal's structure or ground state is in some doubt; see the notes after the results.", "structure": {"cell": {"a": 9.906, "b": 5.709, "c": 18.808, "beta": 100.23}, "sites": [["Ni", "2a", 0, 0, 0], ["Ni", "2a", 0.0315, 0, 0.5958], ["Ni", "2a", 0.1212, 0, 0.875], ["Ni", "2a", 0.244, 0, 0.7508], ["Ni", "2a", 0.2861, 0, 0.3407], ["Ni", "2a", 0.4993, 0, 0.4992], ["Ni", "2a", 0.7543, 0, 0.2489], ["Ni", "2a", 0.8789, 0, 0.1252], ["Al", "2a", 0.2293, 0, 0.1585], ["Al", "2a", 0.3731, 0, 0.6221], ["Al", "2a", 0.4717, 0, 0.9083], ["Al", "2a", 0.5278, 0, 0.0907], ["Al", "2a", 0.6295, 0, 0.3719], ["Al", "2a", 0.721, 0, 0.6543], ["Al", "2a", 0.771, 0, 0.8438], ["Al", "2a", 0.9787, 0, 0.4047], ["Al", "4b", 0.0069, 0.2518, 0.2491], ["Al", "4b", 0.2499, 0.2502, 0.0004], ["Al", "4b", 0.2534, 0.2458, 0.4991], ["Al", "4b", 0.495, 0.2519, 0.7513], ["O", "2a", 0.0487, 0, 0.7005], ["O", "2a", 0.0688, 0, 0.1929], ["O", "2a", 0.1957, 0, 0.0594], ["O", "2a", 0.2032, 0, 0.5576], ["O", "2a", 0.3064, 0, 0.445], ["O", "2a", 0.3096, 0, 0.9415], ["O", "2a", 0.4404, 0, 0.8088], ["O", "2a", 0.4628, 0, 0.3071], ["O", "2a", 0.5513, 0, 0.6875], ["O", "2a", 0.5606, 0, 0.1871], ["O", "2a", 0.6899, 0, 0.0572], ["O", "2a", 0.696, 0, 0.5569], ["O", "2a", 0.804, 0, 0.9412], ["O", "2a", 0.8102, 0, 0.4383], ["O", "2a", 0.9289, 0, 0.8085], ["O", "2a", 0.9503, 0, 0.3077], ["O", "4b", 0.0731, 0.2528, 0.9411], ["O", "4b", 0.0775, 0.2598, 0.436], ["O", "4b", 0.1752, 0.2708, 0.3107], ["O", "4b", 0.1713, 0.255, 0.809], ["O", "4b", 0.3196, 0.2393, 0.6862], ["O", "4b", 0.3302, 0.2464, 0.1914], ["O", "4b", 0.4212, 0.2314, 0.5618], ["O", "4b", 0.4263, 0.2475, 0.0576]], "relaxed_in": "r²SCAN+U (U = 2.4 eV on Ni)", "starting_structure": "a calculated one from the Materials Project"}, "values": {"refractive_index_at_long_wavelengths": 1.79, "electronic_permittivity": 3.2, "refractive_index_at_589_nm": 1.81, "refractive_index_at_589_nm_by_polarisation": {"at 24° from c": 1.8, "along b": 1.81, "at 14° from a": 1.82}, "birefringence_at_long_wavelengths": 0.012, "birefringence_at_589_nm": 0.013, "abbe_number": 52, "onset_of_direct_absorption_at_1_per_μm_eV": 4.26, "onset_above_band_gap_eV": 0.27, "onset_of_direct_absorption_at_10_per_μm_eV": 5.9, "direct_absorption_at_589_nm_per_μm": 0, "efficiency_of_an_ideal_solar_cell_0.5_μm_thick_by_direct_absorption_percent": 0.0}, "measured": ["Measured on Ni(AlO2)2 (Fd-3m): refractive index 1.875 (at 589 nm)."], "ground_state": {"method": "r²SCAN+U", "program": "dft", "energy_above_hull_meV_per_atom": 36, "magnetic_order": "antiferromagnetic"}, "notes_on_the_results": {"notes": ["Every transition is moved up by 1.14 eV, which makes the least direct gap 4.00 eV, as in HSE06. That is also its band gap, to within 0.02 eV.", "The transition across r²SCAN+U's least direct gap is forbidden or nearly so: its Kane energy 2|p|²/m is under 0.01 eV. No transition at that point up to 3.0 eV higher has a mean Kane energy of 1 eV.", "Some polarisation reaches 1 per μm at 4.25 eV, and at 4.99 eV all of them do, a spread of 0.74 eV. The first polarisation lies at 44° from c and the last at 9° from a, 65° apart. In between, the strongest absorption falls back to 0.83 per μm, at 4.68 eV.", "Up to 11 eV, the mean ε₂, smoothed by 0.1 eV, has a peak of 1.9 at 7.9 eV.", "The remaining notes are on the crystal's structure and ground state.", "The crystal lies 36 meV per atom above another structure of this formula, one from OQMD in space group P4_122."]}, "run_times": {"this_property": ["HSE06 single point with band energies (112 atoms, 6 k-points, bands at 2 k-points, spin-polarised): 3.7 min on 32 vCPUs (AMD EPYC).", "r²SCAN+U single point with independent-particle optics (112 atoms, 49 k-points, 724 bands, k·p interpolation between the k-points, spin-polarised): 10 min on 32 vCPUs (AMD EPYC).", "r²SCAN+U single point with independent-particle optics (112 atoms, 49 k-points, 1 k-point for the optics, 233 empty bands, spin-polarised): 41 min on 16 vCPUs (AMD EPYC).", "Together these used 18 vCPU-hours."]}}